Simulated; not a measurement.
{"formula": "Y4PtS3", "space_group": "Cmmm", "property": "relaxed structure and formation energy", "method": {"name": "r²SCAN", "program": "dft", "known_error": "On compounds other than oxides and halides in our tests, it missed measured formation enthalpies by 0.06 eV per atom and volumes by 1.6% on average. Its competing phases and elements may have used any of our builds. Put on one zero, their energies agreed within 0.13 meV per atom in nine of ten, but about one magnetic run in fifty ended in another state."}, "notes": ["A learned potential took the relaxation's first steps, and DFT finished it. No distortion of lower symmetry was looked for, except any that an order of spins or orbitals brings, so the crystal may be unstable against one.", "The values with spin–orbit coupling rest on a further run, with no atom moved. All the others leave it out.", "The hull is built from a list of measured and predicted phases of these elements, in the same method. Most of those were relaxed by a learned potential and then loosely by DFT, which in a few left the potential's cell as it was.", "In our tests the cohesive energies of 22 transition metals missed by 0.4 eV per atom on average, and a compound carries its elements' errors in proportion.", "The states at the Fermi level are averaged over about 0.1 eV.", "A label such as Y1 counts that element's sites, in the structure's order.", "The formation energy is relative to hcp Y (ferromagnetic in r²SCAN, unlike the real metal; the moments lower that metal by about 40 meV per Y atom), fcc Pt and orthorhombic S₈.", "Our list of phases has no other structure of this formula, so none was compared."], "structure": {"cell": {"a": 8.028, "b": 11.302, "c": 3.912}, "sites": [["Y", "4g", 0.2548, 0, 0], ["Y", "4j", 0, 0.25, 0.5], ["Pt", "2c", 0.5, 0, 0.5], ["S", "2d", 0, 0, 0.5], ["S", "4e", 0.25, 0.25, 0]], "relaxed_in": "r²SCAN", "before_relaxation": {"source": "a calculated one from the Alexandria database", "space_group": "Cmmm", "cell": {"a": 8.063, "b": 11.304, "c": 3.916}, "sites": [["Y", "4g", 0.251, 0, 0], ["Y", "4j", 0, 0.2487, 0.5], ["Pt", "2c", 0.5, 0, 0.5], ["S", "2d", 0, 0, 0.5], ["S", "4e", 0.25, 0.25, 0]]}}, "values": {"formation_energy_eV_per_atom": -2.01, "energy_above_hull_meV_per_atom": 37, "cohesive_energy_eV_per_atom": 5.89, "band_gap_eV": 0.0, "states_at_fermi_level_per_eV_per_atom": 0.45, "unenhanced_sommerfeld_coefficient_mJ_per_K2_per_mol_of_atoms": 1.05, "density_g_per_cm3": 6.05, "volume_Å3_per_atom": 22.18, "magnetic_order": "none", "formation_energy_with_spin_orbit_eV_per_atom": -2.007, "band_gap_with_spin_orbit_eV": 0.0, "states_at_fermi_level_with_spin_orbit_per_eV_per_atom": 0.51, "dimensions_of_bonding": 3, "is_polar": false, "nearest_neighbours_Å": {"Y–Pt": 2.77, "Y–S": 2.8}, "neighbours": {"Y1": "2 Pt at 2.77 Å and 4 S at 2.83 Å", "Y2": "5 S (4 at 2.80 and 1 at 2.83 Å) and 1 Pt at 2.83 Å", "Pt": "6 Y (4 at 2.77 and 2 at 2.83 Å) [octahedron]", "S1": "6 Y at 2.83 Å", "S2": "6 Y (4 at 2.80 and 2 at 2.83 Å)"}, "shortest_distances_of_other_pairs_Å": {"Y–Y": 3.91, "Pt–Pt": 3.91}, "lowest_mixture_of_other_formulas": [{"formula": "Y6PtS5", "space_group": "C2/m", "share_of_atoms": 0.9, "formation_energy_eV_per_atom": -2.124, "structure_is_from": "Alexandria"}, {"formula": "YPt", "space_group": "Pnma", "share_of_atoms": 0.1, "formation_energy_eV_per_atom": -1.351, "structure_is_from": "the Materials Project"}], "energy_above_that_mixture_meV_per_atom": 37}, "notes_on_the_results": {"notes": ["Through its 4 S, Y1 shares edges with 5 Y, and corners with 10 Y (Y–S–Y 87 to 180°). Through its 5 S, Y2 shares edges with 8 Y, and corners with 9 Y (Y–S–Y 89 to 180°). That count leaves out Pt.", "No lower state came from starting with parallel or opposed spins."]}, "run_times": {"relaxation_and_ground_state": ["The learned potential PET-MAD, first guess at the structure, which DFT may not use (8 atoms): 11 s on 4 vCPUs (AMD EPYC).", "r²SCAN single point, 9 runs (8 atoms): from 9 s (225 k-points, light settings) to 18 s (528 k-points) on 4 vCPUs (AMD EPYC), summing to 2.0 min.", "r²SCAN single point, 4 runs (spin-polarised, light settings): from 9 s (8 atoms, 225 k-points) to 18 s (16 atoms, 5×5×5 k-mesh) on 16 vCPUs (AMD EPYC), summing to 55 s.", "r²SCAN relaxation (8 atoms, 240 k-points, 6 steps): 10 s on 16 vCPUs (AMD EPYC).", "r²SCAN single point with band energies (8 atoms, 250 k-points, bands at 221 k-points): 8 s on 16 vCPUs (AMD EPYC).", "r²SCAN single point with density of states (8 atoms, 128 k-points, 1,024-point k-mesh for the density of states): 7 s on 16 vCPUs (AMD EPYC).", "r²SCAN+SOC single point with density of states (8 atoms, 128 k-points, 1,024-point k-mesh for the density of states): 23 s on 16 vCPUs (AMD EPYC).", "Together these used 36 vCPU-minutes."]}}